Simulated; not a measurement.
{"material": "hydrogenated amorphous silicon, with 10% H", "defect": "electrons trapped by the film itself", "method": "These results are calculated by density functional theory, in the hybrid HSE06 unless a key names another functional. The film is modelled by 6 periodic cells, with no surface, which were chosen from 20 for a low energy, a wide gap and few dangling bonds. First learned NEP potentials quenched them from the melt at about 20 K/ps and a chosen density, with springs against gas molecules, and the learned PET-MAD-S 1.6 annealed those. r²SCAN then aged each by keeping whichever of over 100 local disturbances lowered it, and r²SCAN+rVV10 relaxed it to zero stress. Plain r²SCAN then relaxed its atoms once more. Each site is one cell, with the deepest trap that was found in it at each charge. A plane-wave PAW code relaxed each charge at fixed volume and spin, first in r²SCAN (500 eV) from distorted starts and from the neighbouring charges' structures, and then in HSE06 (450 eV) from the best of those, at Γ. Spin–orbit coupling and zero-point motion are left out. Charged cells have Kumagai and Oba's correction, and vertical levels that of Gake et al., both in our own code, with the film's dielectric constants from perturbation theory in r²SCAN, at Γ in one to three of its cells.", "known_error": "The cell's size and the search weren't tested for this film. In oxides and nitrides each moved a site's level in HSE06 by about 0.2 eV. Three of its six cells have a three-fold Si of their own, and HSE06 gaps about 0.35 eV narrower. A state with no unpaired electron may hold its pair away from any added defect.", "check_against_measurements": "Only one quantity was checked in this film. In HSE06, the U of the dangling bond that an H vacancy leaves was 0.15 eV, with a standard deviation of 0.24 over four sites, against about 0.3 from spin resonance.", "definitions": "A level is the Fermi level at which two relaxed charges are equal in energy, whatever barrier lies between them. A vertical level keeps the atoms of its first charge, and has no attraction between electron and hole. Each method's edges are its own highest filled and lowest empty levels of the same cell with nothing added. They can be tail states, and they and the film's own traps can lie on the miscoordinated atoms that a fast quench leaves. U is the level at which a charge gains an electron less that at which it loses one. A carrier counts as spread if under about half of it lies in a sphere of 15 atoms' volume. So small a cell can't hold a shallow, hydrogen-like state. A state with no unpaired electron is spin-restricted. Each method has its own state of each charge, which is the lowest that it found, except that one with a spread carrier has to be 0.7 eV lower to count. Charges that weren't tried can be lower, as the film itself can trap further carriers. A bond is any contact within 0.45 Å of the covalent radii's sum that no third atom bridges at over 80°. An atom's spin or share is that in its Voronoi cell.", "charges_tried": ["0", "−1"], "charges_left_out_as_too_large_for_the_cell": ["−2"], "site": "1 of 6", "the_host_cells_atoms_by_number_of_bonds_in_r2scan": {"H": {"1": 12}, "Si": {"4": 108}}, "structure_before_relaxing_made_from_the_r2scan_host": {"lattice_angstrom": [[12.889, 0.17, -0.217], [0.167, 13.565, -0.238], [-0.216, -0.236, 13.363]], "positions_angstrom": {"H1": [11.04, 7.11, 0.62], "H2": [-0.08, 4.54, 3.49], "H3": [2.37, 5.29, 12.05], "H4": [11.3, 13.44, 1.04], "H5": [10.95, 6.59, 2.96], "H6": [0.14, 6.29, 12.87], "H7": [2.85, 7.66, 13.01], "H8": [1.88, 4.07, 1.22], "H9": [12.53, 2.19, 10.69], "H10": [13.6, 1.8, 12.94], "H11": [11.26, 4.22, 6.18], "H12": [11.87, 16.85, 12.92], "Si13": [7.2, 9.91, 1.19], "Si14": [7.74, 13.59, 6.39], "Si15": [0.79, 6.51, 9.7], "Si16": [7.3, 9.81, 12.26], "Si17": [10.1, 4.69, 5.36], "Si18": [12.51, 6.84, 5.56], "Si19": [3.3, 1.0, 10.6], "Si20": [12.1, 7.32, 7.86], "Si21": [2.73, 10.0, 1.83], "Si22": [7.11, 1.82, 1.74], "Si23": [12.41, 10.38, 4.37], "Si24": [8.63, 8.16, 4.4], "Si25": [8.63, 10.06, 5.85], "Si26": [6.67, 7.94, 8.61], "Si27": [12.18, 0.68, 5.45], "Si28": [2.74, 4.73, 5.06], "Si29": [6.55, 12.12, 1.31], "Si30": [5.68, 8.16, 1.5], "Si31": [8.85, 8.09, 11.91], "Si32": [3.01, -0.19, 2.15], "Si33": [8.84, 5.26, 7.19], "Si34": [2.57, 7.98, 9.45], "Si35": [10.52, 6.75, 4.38], "Si36": [0.37, 12.79, 8.56], "Si37": [8.28, 6.93, 9.95], "Si38": [11.86, 2.97, 9.6], "Si39": [2.83, 12.03, 5.29], "Si40": [8.36, 3.12, 7.87], "Si41": [6.44, 4.75, 3.54], "Si42": [3.37, 1.85, 3.01], "Si43": [0.52, 2.55, 5.99], "Si44": [6.31, 3.34, 8.95], "Si45": [7.92, 2.17, 5.82], "Si46": [7.96, 12.0, 4.7], "Si47": [7.2, 4.87, 10.49], "Si48": [5.27, 11.26, 8.05], "Si49": [3.27, 5.66, 7.13], "Si50": [4.77, 13.22, 0.17], "Si51": [-0.53, 1.94, 0.09], "Si52": [9.77, 1.88, 9.19], "Si53": [3.33, 10.41, 6.92], "Si54": [5.31, 5.78, 11.46], "Si55": [7.38, 10.09, 7.91], "Si56": [8.96, 11.33, 9.28], "Si57": [5.1, 9.39, 11.62], "Si58": [11.23, -0.63, 7.12], "Si59": [5.32, 4.5, 7.15], "Si60": [4.34, 11.01, 10.21], "Si61": [1.08, 8.42, 5.25], "Si62": [9.56, 7.34, 0.65], "Si63": [3.18, 3.35, 1.2], "Si64": [11.04, 8.89, 11.68], "Si65": [2.74, 2.32, 5.22], "Si66": [3.4, 12.59, 11.56], "Si67": [0.82, 2.89, 8.31], "Si68": [5.51, 1.2, 9.68], "Si69": [9.07, 9.03, 2.28], "Si70": [2.51, 8.21, 3.39], "Si71": [5.59, 1.37, 13.16], "Si72": [6.78, 6.31, 6.9], "Si73": [9.65, 12.59, 3.15], "Si74": [3.36, 0.49, 6.68], "Si75": [6.97, 0.52, 11.44], "Si76": [10.9, 4.94, 10.6], "Si77": [6.19, 6.14, 0.37], "Si78": [11.5, 10.67, 0.2], "Si79": [1.31, 10.7, 8.21], "Si80": [4.8, 4.94, 1.81], "Si81": [0.95, 12.86, 2.15], "Si82": [2.13, 4.72, 9.05], "Si83": [6.66, 6.88, 4.64], "Si84": [9.43, 13.34, 8.03], "Si85": [10.85, 10.54, 2.5], "Si86": [8.96, 4.08, 11.84], "Si87": [2.75, 8.11, 7.05], "Si88": [10.99, 13.98, 11.73], "Si89": [3.35, 4.56, 11.19], "Si90": [10.7, 1.03, 3.76], "Si91": [4.85, 7.64, 10.11], "Si92": [3.99, 8.97, 0.12], "Si93": [-0.57, 12.32, 10.66], "Si94": [8.46, 5.28, 0.55], "Si95": [9.68, -1.23, 13.13], "Si96": [5.62, 13.51, 7.45], "Si97": [1.31, 11.53, 11.89], "Si98": [2.2, 10.1, 10.24], "Si99": [4.9, 8.12, 3.74], "Si100": [0.87, 11.08, 0.68], "Si101": [8.18, 3.78, 2.34], "Si102": [5.59, 1.43, 3.6], "Si103": [3.87, 11.63, 3.27], "Si104": [8.09, 11.86, 11.38], "Si105": [10.17, 6.26, 8.78], "Si106": [6.0, 12.57, 3.51], "Si107": [10.96, 10.7, 6.18], "Si108": [0.43, 4.64, 4.9], "Si109": [11.1, 10.47, 9.89], "Si110": [8.99, 1.77, 11.36], "Si111": [0.68, 12.28, 4.44], "Si112": [8.54, 13.32, 1.21], "Si113": [12.14, 9.67, 7.92], "Si114": [5.94, 3.19, 5.21], "Si115": [12.28, 6.76, 11.39], "Si116": [9.37, 2.87, 4.13], "Si117": [3.66, 2.54, 12.36], "Si118": [3.53, 6.15, 3.29], "Si119": [1.92, 0.86, 8.64], "Si120": [11.98, 0.97, 1.84]}}, "gap_in_hse06_ev": 1.55, "gap_in_r2scan_ev": 1.18, "levels": [{"charges": "0/−1", "above_valence_edge_in_hse06_ev": 1.46, "below_conduction_edge_in_hse06_ev": 0.09, "above_valence_edge_in_r2scan_ev": 1.17}], "vertical_levels": [{"from_charge": "−1", "to_charge": "0", "above_valence_edge_in_hse06_ev": 1.34, "below_conduction_edge_in_hse06_ev": 0.22}], "states_in_hse06": [{"charge": "0", "unpaired_electrons": 0, "lowest_of_the_charges_tried_at_fermi_levels": "below 1.46 eV", "unpaired_electrons_tried_in_either_method": [0], "starts": {"HSE06": 1, "r²SCAN": 2}, "largest_force_ev_per_angstrom": 0.014}, {"charge": "−1", "unpaired_electrons": 1, "carriers": "bound", "lowest_of_the_charges_tried_at_fermi_levels": "above 1.46 eV", "correction_included_in_hse06_ev": 0.1, "atoms_with_most_spin": [{"atom": "Si49", "spin": 0.13, "bonds": "Si at 2.33, Si at 2.34, Si at 2.39, Si at 2.53 Å"}], "unpaired_electrons_tried_in_either_method": [1], "starts": {"HSE06": 6, "r²SCAN": 11}, "largest_force_ev_per_angstrom": 0.014}], "converged_relaxations_on_16_vcpus": {"HSE06": {"count": 7, "median_seconds": 174, "longest_seconds": 209}, "r²SCAN": {"count": 13, "median_seconds": 35, "longest_seconds": 43}}}